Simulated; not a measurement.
{"formula": "AcGaS3", "space_group": "C2/m", "property": "spin–orbit splittings at the band edges", "method": {"name": "r²SCAN with spin–orbit coupling", "program": "dft", "known_error": "In our tests on 11 semiconductors with no atom heavier than tellurium, r²SCAN's split-off energies were typically 5% under the measured ones (in Carrier and Wei, arXiv:cond-mat/0403409), while its gaps are usually too narrow, and its spin splittings have had only one test against measurement (Sakano et al., arXiv:1205.3005)."}, "notes": ["The bands, and so the gap, were made self-consistent with spin–orbit coupling, with no atom moved.", "The crystal has an inversion, which with time reversal keeps every level twofold, so no band's spins are split.", "The remaining notes are on the crystal's structure and ground state.", "The gap in r²SCAN+rVV10 is typically 20 to 30% too narrow, by our tests."], "values": {"r²SCAN_gap_without_the_coupling_eV": 2.26, "r²SCAN_gap_with_the_coupling_eV": 2.26, "valence_top_at": "Γ", "conduction_bottom_at": "Γ", "valence_spin_splitting_meV": 0, "valence_spin_splitting_coefficient_α_eV_Å": 0, "conduction_spin_splitting_meV": 0, "conduction_spin_splitting_coefficient_α_eV_Å": 0}, "structure": {"cell": {"a": 12.078, "b": 9.001, "c": 4.492, "beta": 90.76}, "sites": [["Ga", "4g", 0, 0.1782, 0], ["Ac", "4i", 0.2767, 0, 0.2516], ["S", "4i", 0.1018, 0, 0.7535], ["S", "8j", 0.1338, 0.2999, 0.2464]], "relaxed_in": "r²SCAN+rVV10", "starting_structure": "a calculated one from the Alexandria database"}, "ground_state": {"method": "r²SCAN+rVV10", "program": "dft", "energy_above_hull_meV_per_atom": 2, "magnetic_order": "none"}, "notes_on_the_results": {"notes": ["Without the coupling, neither edge is a threefold level that lies clear of the other bands, so no split-off energy is given."]}, "run_times": {"this_property": ["r²SCAN single point, 2 runs (10 atoms): 11 s (40 k-points) and 22 s (150 k-points) on 4 vCPUs (Intel Xeon).", "r²SCAN single point with band energies (10 atoms, 40 k-points, bands at 101 k-points): 13 s on 16 vCPUs (Intel Xeon).", "r²SCAN single point with band energies (10 atoms, 40 k-points, bands at 10 k-points): 19 s on 4 vCPUs (Intel Xeon).", "r²SCAN+SOC single point with band energies (10 atoms, 40 k-points, with a search for the band edges over many further k-points): 3.8 min on 16 vCPUs (Intel Xeon).", "Together these used 67 vCPU-minutes."]}}